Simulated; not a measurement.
{"formula": "Sr3WN4", "space_group": "Pmn2_1", "property": "point defect", "of": {"defect": "W vacancy"}, "method": {"name": "HSE06 supercell at one k-point, with the atoms held where r²SCAN left them after a search in PBEsol, and corrected for its size", "program": "VASP 6.6.1, with our DFT code for the band gap and the permittivities, and pydefect 0.10.1 for the correction"}, "notes": ["Charges from +4 to −6 were calculated, in a supercell of 64 atoms whose images lie 11.4 Å apart. There, at one mean-value k-point, away from Γ, VASP relaxed 82 defect structures with PBEsol, and then, with r²SCAN, the best at each charge that the defect held. A relaxation stops, often at its first step in the second functional, once it is predicted to gain under 4 meV more in the first or 8 meV in the second, and that gain is counted. One that runs out of steps may have up to 50 meV left. The size correction (after Kumagai and Oba) uses a static permittivity of 8.9 to 11.7 by axis.", "Only the nearest neighbours are listed, so longer bonds may be left out.", "The remaining notes are on the crystal's structure and ground state.", "The gap in r²SCAN is typically 20 to 30% too narrow, by our tests."], "caution": "Some of these results are doubtful; see the notes after them.", "structure": {"cell": {"a": 7.922, "b": 6.885, "c": 5.69}, "sites": [["Sr", "2a", 0, 0.1437, 0], ["Sr", "4b", 0.2433, 0.3255, 0.4989], ["W", "2a", 0, 0.821, 0.4662], ["N", "2a", 0, 0.0878, 0.5459], ["N", "2a", 0, 0.8161, 0.142], ["N", "4b", 0.2023, 0.692, 0.5525]], "relaxed_in": "r²SCAN", "starting_structure": "a calculated one from the Open Quantum Materials Database"}, "values": {"host_band_gap_eV": 3.13, "stable_charges": null, "transition_levels": [{"charges": "+4/+3", "above_valence_band_eV": 0.07, "below_conduction_band_eV": 3.06}, {"charges": "+3/+2", "above_valence_band_eV": 0.51, "below_conduction_band_eV": 2.62}, {"charges": "+2/+1", "above_valence_band_eV": 1.18, "below_conduction_band_eV": 1.95}, {"charges": "+1/0", "above_valence_band_eV": 1.92, "below_conduction_band_eV": 1.21}, {"charges": "0/-1", "above_valence_band_eV": 2.41, "below_conduction_band_eV": 0.72}, {"charges": "-1/-3", "above_valence_band_eV": null, "below_conduction_band_eV": null}]}, "ground_state": {"method": "r²SCAN", "program": "our DFT code", "energy_above_hull_meV_per_atom": 49, "magnetic_order": "none"}, "notes_on_the_results": {"notes": ["VASP then ran HSE06 on eight of the defect's structures and on the perfect cell, with the atoms held. Those are the states that were stable in r²SCAN or might become so, and the hybrid hasn't tested any other charge. The valence-band top is the perfect cell's highest level, moved by r²SCAN's step from its k-point to the true top, and the gap of 3.1 eV is HSE06's by our DFT code. These values leave out spin–orbit coupling, which hardly changes the ground state's gap.", "The study in r²SCAN has these doubts. The closed shell at a charge of −2 came out unstable beside a stable open one, from whose structure it wasn't started. So a lower form or spin of it may have been missed, and its energy and levels aren't settled. The hybrid ran only on its structures, so a level beside a charge of −2 isn't settled here either.", "As the Fermi level rises through the gap, the defect's charge seems to go from +4 to +3, then +2, then +1, then 0, then −1, then −3. (+4/+3) lies 0.07 eV above the valence-band top and 3.06 eV below the conduction-band bottom. (+3/+2) lies 0.51 eV above the valence-band top and 2.62 eV below the conduction-band bottom. (+2/+1) lies 1.18 eV above the valence-band top and 1.95 eV below the conduction-band bottom. (+1/0) lies 1.92 eV above the valence-band top and 1.21 eV below the conduction-band bottom. (0/−1) lies 2.41 eV above the valence-band top and 0.72 eV below the conduction-band bottom. (−1/−3) isn't settled, and came out 2.80 eV above the valence-band top and 0.33 eV below the conduction-band bottom. It takes more than one electron at once (negative U), and there the charge −2 lies 0.12 eV higher.", "Counting from the valence-band top, the study from r²SCAN's energies, in the same gap, has (+3/+2) at 0.61 eV; (+2/+1) at 1.18 eV; (+1/0) at 1.70 eV; (0/−1) at 2.39 eV; (−1/−3) at 2.71 eV. Not all of that study's levels are settled.", "At a charge of −3, with one unpaired electron and 77% of the atoms' spin on two N, one Sr atom nearby moves 2.3 Å towards the site, and then has 4 N at 2.45 to 2.81 Å, and two N have formed a bond of 1.28 Å. At a charge of −1, with one unpaired electron and 55% of the atoms' spin on one N and two Sr, one N atom nearby moves 2.1 Å, and then has 1 N at 1.33 Å, while one other N atom moves 1.9 Å, and 3 atoms have between them formed 2 N–N bonds of 1.34 Å. At a charge of 0, one N atom nearby moves 1.6 Å, and then has 2 N at 1.33 Å, while one other N atom moves 1.1 Å away from the site. At a charge of +1, with one unpaired electron and 59% of the atoms' spin on three Sr, one N atom nearby moves 2.3 Å, into the empty site, and then has 2 N at 1.37 Å, while one other N atom moves 1.5 Å, and 4 atoms have between them formed 3 N–N bonds of 1.37 Å. At a charge of +2, one N atom nearby moves 2.2 Å, into the empty site, and then has 2 N at 1.34 to 1.43 Å, while one other N atom moves 1.7 Å, and 4 atoms have between them formed 3 N–N bonds of 1.34 to 1.43 Å.", "At a charge of −3, HSE06 leaves a force of 1.5 eV/Å, net of any in the perfect cell, on an atom, so that state might gain up to some tenths of an eV by relaxing.", "At a charge of −2 at least one starting structure didn't settle, or rearranged the whole cell, and is left out. At a charge of −4 or above, the vacancy's holes can bond the anions around it in many ways. So further starting structures brought those anions together, or moved one towards the empty site. The most promising new structures, if any, were also relaxed in r²SCAN, and count where it finds them clearly lower. A still lower one isn't ruled out. That near the valence-band top, and at so high a charge, (+4/+3) may not lie in the gap at all, given the error of the correction for the cell's size.", "HSE06 often makes so wide a gap too narrow, by a few tenths of an eV or, in the widest, by over 2 eV, so levels may lie further from one edge or both than is given, and one just inside the true gap may be missed.", "The remaining notes are on the crystal's structure and ground state.", "The crystal lies 49 meV per atom above another structure of this formula, one built by analogy with a form of Sr₃MoN₄, in space group C2/c."], "on_the_method": {"known_error": "This sort of defect wasn't checked systematically, but donors' levels deeper than 0.1 eV were 0.3 eV from measured ones on average, and anion vacancies' 0.5 eV."}}, "run_times": {"this_property": ["Our DFT code, r²SCAN single point (16 atoms, 36 k-points): 10 s on 4 vCPUs (AMD EPYC).", "Our DFT code, HSE06 single point with band energies (16 atoms, 36 k-points, bands at 1 k-point): 65 s on 16 vCPUs (AMD EPYC).", "Our DFT code, r²SCAN single point with band energies (16 atoms, 90 k-points, bands at 4 k-points): 20 s on 4 vCPUs (AMD EPYC).", "Our DFT code, r²SCAN DFPT Γ-point phonons, permittivity and Born charges with their ground state (16 atoms, 48 k-points, further k-points of its own for the field's response): 57 s on 16 vCPUs (AMD EPYC).", "pydefect, finite-size charge corrections, 104 runs: 2 to 3 s each on 4 vCPUs, summing to 4.0 min.", "Its runs, timed or not, include those on the perfect crystal, and the semilocal search for the defect's structures."]}}